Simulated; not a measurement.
{"formula": "MgCr2Te4", "space_group": "Fd-3m", "property": "effective masses", "method": {"name": "r²SCAN+rVV10 without spin–orbit coupling or phonons, as the bare bands' conductivity masses, averaged over each edge's carriers at 300 K", "program": "The DFT code and BoltzTraP2 26.3.1", "known_error": "We have no test on magnets, whose masses depend strongly on the functional."}, "notes": ["The distance to the next band is the least at one k-point, among the states within 0.1 eV of the edge.", "A density-of-states mass is that of one band with both spins which would hold as many carriers.", "Spin–orbit coupling splits a degenerate valence top, and in our tests on nine cubic crystals made the holes' density-of-states mass 1.8 times lighter.", "The moments are held in their order, which a real crystal may have lost at 300 K. Another order, even of nearly the same energy, can halve or double a heavy mass.", "Coordinates of k are in the reciprocal axes of the conventional cell.", "The remaining notes are on the crystal's structure and ground state.", "Without a U, the gap in r²SCAN+rVV10 of a compound with moments on an open d shell can be several times too narrow.", "With spin–orbit coupling a gap in r²SCAN+rVV10 is usually too narrow, so it needn't be nearer the real one than the gap without.", "r²SCAN+rVV10 can choose the wrong magnetic order, or give one to a crystal that really has none."], "caution": "Some of these results are doubtful; see the notes after them.", "values": {"electron_mass_mₑ": 0.61, "electron_density_of_states_mass_mₑ": 1.7, "effective_density_of_conduction_states_at_300_K_per_cm3": 5.4e+19, "conduction_bottom_at": "near k = (1, 0.09, 0.09)", "distance_to_the_next_conduction_band_of_its_spin_eV": 0.0, "distance_to_the_conduction_bottom_of_the_other_spin_eV": 0.57, "hole_mass_mₑ": 1.1, "hole_density_of_states_mass_mₑ": 1.5, "effective_density_of_valence_states_at_300_K_per_cm3": 4.8e+19, "valence_top_at": "Γ", "distance_to_the_next_valence_band_of_its_spin_eV": 0.0, "distance_to_the_valence_top_of_the_other_spin_eV": 0.16}, "structure": {"origin_choice": 2, "cell": {"a": 11.572}, "sites": [["Mg", "8a", 0.125, 0.125, 0.125], ["Cr", "16d", 0.5, 0.5, 0.5], ["Te", "32e", 0.2626, 0.2626, 0.2626]], "relaxed_in": "r²SCAN+rVV10", "starting_structure": "a calculated one, made by putting other elements into a structure from the Materials Project or the Crystallography Open Database and relaxing it with the learned potential PET-OMat"}, "ground_state": {"method": "r²SCAN+rVV10", "program": "dft", "energy_above_hull_meV_per_atom": 16, "magnetic_order": "ferromagnetic"}, "notes_on_the_results": {"notes": ["Spin–orbit coupling, which is left out, takes much of r²SCAN+rVV10's gap, so the real masses may be far from these, and even several times lighter.", "Three bands of one spin meet at the valence top.", "The gap of these bands, 0.37 eV, is well under HSE06's, 0.62, but HSE06 can overstate the gaps of such compounds, so either may be the nearer.", "The real crystal may be a metal, without these band edges."]}, "run_times": {"this_property": ["r²SCAN+rVV10 single point with band energies, 7 runs (14 atoms, 128 k-points, spin-polarised): from 11 s (bands at 1 k-point) to 1.8 min (bands at 320 k-points) on 16 vCPUs (AMD EPYC), summing to 5.2 min.", "BoltzTraP2, band interpolation and Boltzmann transport (14 atoms, 10 bands, 299 irreducible k-points): 7 s on 4 vCPUs (AMD EPYC).", "Together these used 84 vCPU-minutes."]}}